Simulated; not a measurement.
{"reaction": "Ti(NEt2)4 + H2O → Ti(NEt2)3(OH) + HNEt2", "what": "Exchange of NEt2 in tetrakis(diethylamido)titanium with H2O, in the gas", "ligands": {"NEt2": "diethylamido", "OH": "hydroxo"}, "about": "Each species is calculated as one uncharged molecule in vacuum, in its lowest form found, whatever its form in a real solid, liquid or vapour. Molecules are chosen to fill series, and some have never been made.", "series": ["Exchange of NEt2 in M(NEt2)4 with H2O, in the gas", "Exchange of X in TiX4 with H2O, in the gas", "Exchange of NEt2 in Ti(NEt2)4 with a co-reactant, in the gas"], "method": {"program": "The DFT code, in Gaussian basis sets, with all electrons and scalar relativity (X2C).", "structures": "Shapes, conformers and spins were searched with the learned potential OrbMol-v2. The lowest few of each spin were then relaxed in PBE0-D3(BJ), which also gave the harmonic vibrations. That used x2c-TZVPPall on C and H, and the energies' basis on other atoms.", "energies": "Single points on those structures, each with a search for lower electronic states, in x2c-TZVPPall (quadruple zeta from K on) with added diffuse functions, and with no counterpoise correction. Open shells are unrestricted, and so is a singlet where that lowers it. Each species has the spin that is lowest in ωB97M-V, which is the main method. ωB97M(2) is a double hybrid.", "thermal_terms": "An ideal gas at 1 bar, of rigid rotors with PBE0-D3(BJ)'s unscaled harmonic vibrations. The entropy of modes under about 100 cm⁻¹ is damped by Grimme's formula. Only one conformer counts, so entropies and free energies of floppy molecules are rough. All the methods share these terms, and the spin–orbit shift.", "charges_and_bond_orders": "Intrinsic charges and spin populations come from the DFT code's own form of intrinsic atomic orbitals, and bond orders are Wiberg–Mayer indices in similar orbitals.", "spin_orbit_coupling": "Only degenerate radicals' first-order lowering is counted, from their PBE0 orbitals, or for a free atom from the DFT code's built-in PBE atom."}, "check_against_measurements": "This reaction counts as unchecked, as the check had too few cases like it. On 30 measured exchange enthalpies (nearly all the mean, per ligand, of replacing all of a centre's halides, methyls or hydrides with HF or water), ωB97M-V is off by a mean of 5 kJ/mol (11%), and passes the marks that were set beforehand.", "check_of_the_search": "Of 139 random reactions that were searched again, with 2.5 times the effort and other random starts, 0 of 263 species and 2 of 32 saddles came out over 4 kJ/mol lower. The largest fall in a barrier was 41 kJ/mol (13%). The reaction enthalpies moved by a mean of 0.1 kJ/mol (0.04%). That leaves out 1 whose repeat hadn't ended.", "products_less_reactants": {"enthalpy_at_298_K_kJ_per_mol": {"ωB97M-V": -64.1, "PBE0-D3(BJ)": -60.9, "r²SCAN-D4": -69.6, "ωB97M(2)": -62.4}, "agreement": "The 4 values agree on its sign. They span 9 kJ/mol, or 14% of ωB97M-V's.", "its_parts_kJ_per_mol": {"ωB97M-V electronic energy": -64.9, "spin–orbit shift": 0.0, "PBE0-D3(BJ) zero-point energy": 3.6, "heating to 298 K": -2.7}, "PBE0-D3(BJ)_entropy_at_298_K_J_per_mol_K": 52, "ωB97M-V_Gibbs_energy_at_1_bar_kJ_per_mol": {"298 K": -79, "500 K": -91, "700 K": -101}, "D3(BJ)_dispersion's_part_of_PBE0's_value_kJ_per_mol": 31.3}, "barrier": {"path": "One step, in the reactant's spin, in which one molecule of the co-reactant binds to the centre, and passes a hydrogen to the leaving ligand's donor atom. No other mechanism was searched, and one may be faster. Any complex of the two reactants isn't calculated here. Where a Lewis acid meets a base such as NH3 or H2O, the barrier from their complex can be higher by 100 kJ/mol or more.", "search": "It's the lowest found in 48 tries with the learned potential OrbMol-v2, refined in PBE0-D3(BJ). Only the potential's own saddle, which lies close by, was followed downhill to both sides.", "check_against_measurements": "This kind of step is unchecked, as the check had no such case. A check on 9 measured activation energies (of β-hydride elimination from alkyls of B, Al and Ga, and of the decay of SiH4, Si2H6 and GeH4) missed its marks, as only 5 gave a saddle in PBE0. With ωB97M-V added for such saddles, 9 of the same cases give one, and ωB97M-V is off by a mean of 10 kJ/mol (6.3%), and most on Si2H6, whose saddle lies under its products. Its changes between like molecules are 83% off, and too few are clear for a verdict.", "from_the_separate_reactants_to_the_saddle_without_tunnelling": {"enthalpy_at_298_K_kJ_per_mol": {"ωB97M-V": 1.3, "PBE0-D3(BJ)": 0.2, "r²SCAN-D4": -7.6, "ωB97M(2)": -1.1}, "agreement": "The 4 values leave its sign open, as at least one is within 4 kJ/mol of zero. They span 9 kJ/mol.", "its_parts_kJ_per_mol": {"ωB97M-V electronic energy": 4.3, "spin–orbit shift": 0.0, "PBE0-D3(BJ) zero-point energy": 5.7, "heating to 298 K": -8.6}, "PBE0-D3(BJ)_entropy_at_298_K_J_per_mol_K": -193, "ωB97M-V_Gibbs_energy_at_1_bar_kJ_per_mol": {"298 K": 59, "500 K": 95, "700 K": 130}, "D3(BJ)_dispersion's_part_of_PBE0's_value_kJ_per_mol": -20.6}, "saddle_in_PBE0-D3(BJ)": {"imaginary_wavenumber_cm⁻¹": 580, "breaking": [{"bond": "O–H", "length_Å": 1.122, "order": 0.49}, {"bond": "Ti–N", "length_Å": 2.138, "order": 0.49}], "forming": [{"bond": "N–H", "length_Å": 1.383, "order": 0.35}, {"bond": "Ti–O", "length_Å": 2.296, "order": 0.23}], "moving_hydrogen's_intrinsic_charge_e": 0.33, "centre's_intrinsic_charge_e": 1.35, "atoms_Å": "Ti 0.000 0.000 0.000; C 2.453 -0.785 2.962; C 1.047 -0.249 2.745; N 0.337 -0.885 1.644; C -0.209 -2.175 2.026; C -1.601 -2.078 2.629; H 2.458 -1.870 3.090; H 3.079 -0.534 2.107; H 2.896 -0.341 3.856; H 0.457 -0.369 3.664; H 1.121 0.822 2.559; H 0.466 -2.657 2.744; H -0.235 -2.835 1.158; H -1.962 -3.060 2.947; H -1.606 -1.420 3.500; H -2.297 -1.674 1.893; C 2.853 -2.025 -0.615; C 2.266 -1.379 -1.852; N 1.458 -0.213 -1.550; C 1.204 0.593 -2.734; C 0.309 -0.036 -3.789; H 2.075 -2.347 0.082; H 3.495 -1.325 -0.079; H 3.448 -2.898 -0.889; H 3.090 -1.074 -2.516; H 1.697 -2.131 -2.416; H 2.165 0.860 -3.201; H 0.761 1.544 -2.416; H -0.667 -0.283 -3.371; H 0.746 -0.952 -4.189; H 0.163 0.652 -4.624; C -3.325 -0.740 -2.266; C -2.774 -0.847 -0.851; N -1.354 -1.127 -0.766; C -0.972 -2.397 -1.361; C -1.822 -3.594 -0.953; H -2.847 0.073 -2.816; H -4.399 -0.539 -2.236; H -3.178 -1.660 -2.836; H -3.342 -1.620 -0.315; H -2.963 0.083 -0.319; H 0.066 -2.603 -1.086; H -0.972 -2.332 -2.458; H -1.368 -4.511 -1.334; H -2.832 -3.535 -1.359; H -1.904 -3.680 0.131; C -0.856 3.606 -1.182; C -1.526 2.266 -0.908; N -1.030 1.572 0.261; C -1.386 2.167 1.531; C -2.824 1.898 1.950; H -1.005 4.308 -0.361; H 0.220 3.482 -1.327; H -1.268 4.062 -2.085; H -1.389 1.616 -1.779; H -2.613 2.417 -0.834; H -1.210 3.251 1.511; H -0.719 1.770 2.299; H -3.538 2.272 1.213; H -2.989 0.826 2.071; H -3.044 2.389 2.900; O 1.913 1.220 0.351; H 1.995 0.653 -0.614; H 1.800 2.158 0.195"}}, "rates": {"method": "Transition-state theory for this one path, with no tunnelling or recrossing, for a free precursor molecule in 100 Pa of the co-reactant. It's capped where the step or its reverse would outrun the collisions of hard spheres 5 Å across. Where the two bind by over about 90 kJ/mol, most of the precursor can be held as their complex, and reacts more slowly than this. It's the forward rate alone, in the high-pressure limit, so a small molecule at a reactor's pressure can be far slower, and a surface far faster. The rates aren't checked against measurements, and an error of 10 kJ/mol changes one 8-fold at 300 °C. The methods share their entropies, whose error can be tenfold too, and isn't in the spread.", "200 °C": {"log10_of_the_rate_per_s": {"ωB97M-V": 0.0, "PBE0-D3(BJ)": 0.1, "r²SCAN-D4": 1.0, "ωB97M(2)": 0.3}, "spread_across_methods_in_powers_of_ten": 1.0, "in_ωB97M-V": {"set_by": "the saddle", "ΔH_kJ_per_mol": 1, "log10_of_the_prefactor_of_exp(−ΔH/RT)_per_s": 0.1}}, "300 °C": {"log10_of_the_rate_per_s": {"ωB97M-V": 0.2, "PBE0-D3(BJ)": 0.3, "r²SCAN-D4": 1.1, "ωB97M(2)": 0.5}, "spread_across_methods_in_powers_of_ten": 0.8, "in_ωB97M-V": {"set_by": "the saddle", "ΔH_kJ_per_mol": 1, "log10_of_the_prefactor_of_exp(−ΔH/RT)_per_s": 0.3}}, "400 °C": {"log10_of_the_rate_per_s": {"ωB97M-V": 0.4, "PBE0-D3(BJ)": 0.5, "r²SCAN-D4": 1.1, "ωB97M(2)": 0.6}, "spread_across_methods_in_powers_of_ten": 0.7, "in_ωB97M-V": {"set_by": "the saddle", "ΔH_kJ_per_mol": 2, "log10_of_the_prefactor_of_exp(−ΔH/RT)_per_s": 0.6}}}, "species": [{"species": "Ti(NEt2)4", "name": "tetrakis(diethylamido)titanium", "formula": "C16H40N4Ti", "spin": "singlet", "starts_relaxed": {"by the learned potential": 104, "by DFT, until clearly higher": 2}, "in_PBE0-D3(BJ)": {"bonds_to_the_centre": [{"ligand": "NEt2", "count": 2, "distances_Å": {"Ti–N": 1.918}, "bond_order": 0.95, "relaxed_force_constant_N_per_m": 285, "ligand's_intrinsic_charge_e": -0.34}, {"ligand": "NEt2", "count": 2, "distances_Å": {"Ti–N": 1.902}, "bond_order": 0.95, "relaxed_force_constant_N_per_m": 295, "ligand's_intrinsic_charge_e": -0.32}], "angles_degrees": {"N–Ti–N": [107, 108, 109, 112]}, "centre's_charge_e": {"intrinsic": 1.32, "Bader": 2.12}, "dipole_moment_D": 0.37, "highest_filled_level_eV": -5.61, "orbital_gap_eV": 5.08, "zero_point_energy_kJ_per_mol": 1457.2, "entropy_at_298_K_J_per_mol_K": 799, "strongest_harmonic_infrared_bands_[cm⁻¹,km/mol]": [[905, 214], [1038, 190], [1225, 176], [3046, 206], [3122, 323]], "atoms_Å": "Ti 0.000 0.000 0.000; C 2.257 0.825 2.154; C 1.518 -0.439 2.549; N 0.357 -0.738 1.734; C -0.447 -1.796 2.317; C -1.344 -1.332 3.457; H 2.619 0.772 1.126; H 1.613 1.701 2.236; H 3.118 0.973 2.809; H 2.218 -1.291 2.529; H 1.211 -0.339 3.599; H 0.211 -2.602 2.679; H -1.067 -2.243 1.537; H -1.913 -2.169 3.868; H -0.770 -0.889 4.272; H -2.053 -0.580 3.102; C 3.493 -1.555 -0.693; C 2.094 -1.367 -1.260; N 1.543 -0.033 -1.111; C 2.240 1.026 -1.799; C 2.138 0.950 -3.316; H 3.515 -1.311 0.370; H 4.226 -0.925 -1.201; H 3.812 -2.592 -0.813; H 2.085 -1.677 -2.315; H 1.420 -2.070 -0.751; H 3.300 1.050 -1.509; H 1.821 1.975 -1.460; H 1.092 0.961 -3.630; H 2.597 0.040 -3.708; H 2.645 1.800 -3.778; C -3.744 -0.296 -1.064; C -2.673 -0.984 -0.229; N -1.363 -1.038 -0.843; C -1.265 -1.848 -2.036; C -1.378 -3.345 -1.777; H -3.439 0.722 -1.310; H -4.685 -0.250 -0.512; H -3.937 -0.828 -1.997; H -3.017 -1.993 0.043; H -2.582 -0.449 0.723; H -0.304 -1.640 -2.509; H -2.027 -1.552 -2.771; H -1.262 -3.906 -2.707; H -2.348 -3.612 -1.352; H -0.605 -3.672 -1.079; C -0.343 3.837 -1.093; C -0.983 2.463 -0.958; N -0.657 1.768 0.272; C -1.049 2.433 1.493; C -2.547 2.670 1.629; H -0.740 4.536 -0.354; H 0.738 3.783 -0.950; H -0.540 4.255 -2.082; H -0.658 1.837 -1.799; H -2.070 2.568 -1.083; H -0.527 3.396 1.596; H -0.713 1.813 2.326; H -2.927 3.341 0.857; H -3.098 1.730 1.556; H -2.772 3.123 2.597"}}, {"species": "H2O", "name": "water", "formula": "H2O", "smiles": "O", "spin": "singlet"}, {"species": "Ti(NEt2)3(OH)", "name": "tris(diethylamido)(hydroxo)titanium", "formula": "C12H31N3OTi", "spin": "singlet", "starts_relaxed": {"by the learned potential": 88, "by DFT, until clearly higher": 2}, "in_PBE0-D3(BJ)": {"bonds_to_the_centre": [{"ligand": "NEt2", "count": 3, "distances_Å": {"Ti–N": 1.886}, "bond_order": 1.01, "relaxed_force_constant_N_per_m": 319, "ligand's_intrinsic_charge_e": -0.3}, {"ligand": "OH", "count": 1, "distances_Å": {"Ti–O": 1.843}, "bond_order": 0.86, "relaxed_force_constant_N_per_m": 285, "ligand's_intrinsic_charge_e": -0.48}], "angles_degrees": {"N–Ti–N": [107, 108], "N–Ti–O": [110, 111, 114]}, "centre's_charge_e": {"intrinsic": 1.35, "Bader": 2.16}, "dipole_moment_D": 1.21, "highest_filled_level_eV": -6.0, "orbital_gap_eV": 5.69, "zero_point_energy_kJ_per_mol": 1125.0, "entropy_at_298_K_J_per_mol_K": 706, "strongest_harmonic_infrared_bands_[cm⁻¹,km/mol]": [[619, 197], [1038, 228], [3002, 165], [3046, 192], [3122, 275]], "atoms_Å": "Ti 0.000 0.000 0.000; C 1.066 2.963 -2.136; C 0.887 2.556 -0.681; N -0.328 1.810 -0.415; C -1.560 2.564 -0.465; C -1.773 3.453 0.752; H 0.263 3.622 -2.470; H 1.066 2.082 -2.781; H 2.010 3.493 -2.276; H 1.744 1.937 -0.381; H 0.941 3.447 -0.040; H -1.601 3.178 -1.375; H -2.385 1.854 -0.536; H -0.978 4.194 0.857; H -2.719 3.993 0.674; H -1.794 2.851 1.662; C 2.907 -1.420 1.893; C 1.395 -1.348 2.034; N 0.833 -0.053 1.694; C 1.008 0.983 2.685; C 0.009 0.897 3.830; H 3.193 -1.223 0.859; H 3.277 -2.409 2.172; H 3.404 -0.687 2.533; H 0.947 -2.106 1.379; H 1.097 -1.634 3.052; H 2.029 0.957 3.091; H 0.900 1.953 2.193; H 0.191 1.685 4.565; H 0.074 -0.062 4.347; H -1.010 1.007 3.454; C -3.520 -0.296 1.757; C -2.396 -1.246 1.369; N -1.685 -0.832 0.180; C -2.338 -1.152 -1.077; C -2.213 -2.613 -1.479; H -4.041 -0.654 2.648; H -4.257 -0.198 0.958; H -3.121 0.698 1.968; H -1.682 -1.308 2.192; H -2.805 -2.257 1.237; H -3.396 -0.860 -1.037; H -1.898 -0.532 -1.868; H -2.651 -3.273 -0.727; H -1.161 -2.877 -1.596; H -2.727 -2.801 -2.424; O 1.015 -0.873 -1.266; H 1.409 -0.618 -2.096"}}, {"species": "HNEt2", "name": "diethylamine", "formula": "C4H11N", "smiles": "CCNCC", "spin": "singlet"}], "run_times": ["search over shapes, conformers and spins, with the learned potential OrbMol-v2, 4 runs (3 to 61 atoms): 13 to 3,073 s each on 4 vCPUs (AMD EPYC).", "PBE0-D3(BJ) relaxations and vibrations, in the DFT code (61 atoms): 1,151 s on 32 vCPUs (AMD EPYC).", "single points in four functionals, with PBE0's charges and bond orders, in the DFT code, 2 runs (61 to 64 atoms): 461 to 708 s each on 32 vCPUs (AMD EPYC, Intel Xeon).", "PBE0-D3(BJ) relaxations and vibrations, in the DFT code, 2 runs (3 to 16 atoms): 7 to 40 s each on 4 vCPUs (AMD EPYC).", "single points in four functionals, with PBE0's charges and bond orders, in the DFT code, 2 runs (3 to 16 atoms): 13 to 66 s each on 4 vCPUs (AMD EPYC).", "PBE0-D3(BJ) relaxations and vibrations, in the DFT code (48 atoms): 1,048 s on 16 vCPUs (AMD EPYC).", "single points in four functionals, with PBE0's charges and bond orders, in the DFT code (48 atoms): 444 s on 16 vCPUs (AMD EPYC).", "search for the saddle point, with the learned potential OrbMol-v2 (64 atoms): 4,758 s on 4 vCPUs (AMD EPYC).", "PBE0-D3(BJ) saddle search and vibrations, in the DFT code (64 atoms): 819 s on 32 vCPUs (AMD EPYC)."]}